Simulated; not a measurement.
{"formula": "Ta4W5Mo4", "space_group": "C2/m", "property": "plasma frequency and Fermi velocity", "method": {"name": "r²SCAN", "program": "The DFT code and BoltzTraP2 26.3.1", "known_error": "In our tests on 28 metals, its plasma frequencies missed the measured ones by 13% in the median and were mostly too high, most of all in the magnets Fe and FeSn, at 1.7 and 2.6 times the measured."}, "notes": ["BoltzTraP2 interpolated the bands from 5474 irreducible k-points. The sums over the Fermi surface are at 300 K, without spin–orbit coupling. The plasma frequency is Drude's, unscreened. All electrons are taken to have one mean free path λ, which isn't calculated. Correlations that make electrons heavier are left out."], "values": {"plasma_frequency_eV": 5.96, "rms_fermi_velocity_1e5_m_per_s": 7.13, "resistivity_times_mean_free_path_1e-16_ohm_m2": 10.6, "lowest_plasma_frequency_eV": 5.58, "highest_plasma_frequency_eV": 6.32, "resistivity_times_mean_free_path_along_best_axis_1e-16_ohm_m2": 9.52, "resistivity_times_mean_free_path_along_worst_axis_1e-16_ohm_m2": 11.8}, "structure": {"cell": {"a": 13.188, "b": 4.527, "c": 8.319, "beta": 121.11}, "sites": [["Ta", "4i", 0.0764, 0, 0.6982], ["Ta", "4i", 0.3811, 0, 0.4615], ["W", "2a", 0, 0, 0], ["W", "4i", 0.3098, 0, 0.7707], ["W", "4i", 0.4604, 0, 0.1482], ["Mo", "4i", 0.1537, 0, 0.3821], ["Mo", "4i", 0.2307, 0, 0.076]], "relaxed_in": "r²SCAN", "starting_structure": "a calculated one from the Alexandria database"}, "ground_state": {"method": "r²SCAN", "program": "dft", "energy_above_hull_meV_per_atom": 50, "magnetic_order": "none"}, "notes_on_the_results": {"notes": ["The plasma frequency is 6.32 eV at 19° from the normal to the ab plane, 5.95 along b and 5.58 at 19° from a, with a root mean square of 5.96. On their own k-mesh, these sums have 0.44 states per eV and atom at the Fermi level.", "The resistivity times λ is 9.52 × 10⁻¹⁶ Ω m² at 18° from the normal to the ab plane, 10.7 along b and 11.8 at 18° from a, with a harmonic mean of 10.6."]}, "run_times": {"this_property": ["r²SCAN single point with band energies, 15 runs (13 atoms, 225 k-points): from 12 s (bands at 106 k-points) to 41 s (bands at 912 k-points) on 16 vCPUs, summing to 6.9 min.", "BoltzTraP2, band interpolation and Boltzmann transport, 4 runs (13 atoms, 8 bands): from 7 s (106 irreducible k-points) to 38 s (2,017 irreducible k-points) on 4 vCPUs (AMD EPYC), summing to 68 s.", "BoltzTraP2, band interpolation and Boltzmann transport (13 atoms, 8 bands, 5,474 irreducible k-points): 79 s on 32 vCPUs (Intel Xeon).", "Together these used 2.6 vCPU-hours."]}}